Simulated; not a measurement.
{"formula": "Ba6Au3Sb", "space_group": "P2_1/m", "property": "Mössbauer parameters", "of": {"nucleus": "197Au"}, "method": {"name": "r²SCAN", "program": "dft", "known_error": "Those of linear gold(I) were 11 to 38% too small, and those of square-planar gold(III) up to 1.9 mm/s off, most of all where the measured one is near zero."}, "notes": ["Spin–orbit coupling is left out, which can move the gradients at and beside Au and Sb. In our tests it moved some heavy elements' by next to nothing, and Bi's in Bi₂Se₃ by over half.", "Where the asymmetry is near 1, the signs and Vzz's axis say little.", "The line was fitted to shifts from −1.47 to +2.45 mm/s, so one outside that range may be further off."], "structure": {"cell": {"a": 13.369, "b": 4.833, "c": 13.805, "beta": 107.85}, "sites": [["Ba", "2e", 0.0247, 0.25, 0.3888], ["Ba", "2e", 0.1045, 0.25, 0.9381], ["Ba", "2e", 0.3806, 0.25, 0.5405], ["Ba", "2e", 0.5789, 0.25, 0.9012], ["Ba", "2e", 0.696, 0.25, 0.2424], ["Ba", "2e", 0.7654, 0.25, 0.7291], ["Au", "2e", 0.0628, 0.25, 0.1658], ["Au", "2e", 0.3456, 0.25, 0.9234], ["Au", "2e", 0.816, 0.25, 0.4982], ["Sb", "2e", 0.4497, 0.25, 0.3074]], "relaxed_in": "r²SCAN", "starting_structure": "a calculated one from the Alexandria database"}, "values": {"sites": {"Au1": {"isomer_shift_mm_per_s": null, "quadrupole_splitting_mm_per_s": 0.34, "Vzz_1e21_V_per_m2": 3.2, "asymmetry": 0.22, "Vzz_axis": "at 53° to its shortest bond (to Ba)"}, "Au2": {"isomer_shift_mm_per_s": null, "quadrupole_splitting_mm_per_s": 0.56, "Vzz_1e21_V_per_m2": 5.12, "asymmetry": 0.41, "Vzz_axis": "at 27° to its shortest bond (to Ba)"}, "Au3": {"isomer_shift_mm_per_s": null, "quadrupole_splitting_mm_per_s": -0.94, "Vzz_1e21_V_per_m2": -7.95, "asymmetry": 0.87, "Vzz_axis": "towards a neighbouring Ba"}}}, "ground_state": {"method": "r²SCAN", "program": "dft", "energy_above_hull_meV_per_atom": 41, "magnetic_order": "none"}, "notes_on_the_results": {"notes": ["The parameters are for atoms at rest. Velocities are for the γ ray of 77.3 keV. The splitting has the sign of eQVzz, for the ground level's tabulated quadrupole moment Q of +547 mb (Stone, IAEA, INDC(NDS)-0833, 2021). A site's number counts its element's sites in the structure's order.", "At Au1 the isomer shift comes out as +8.54 mm/s.", "At Au2 the isomer shift comes out as +8.59 mm/s.", "At Au3 the isomer shift comes out as +7.74 mm/s.", "By Löwdin's projections in the DFT code, Au1's d orbitals hold 9.72 electrons, and dxy + dx²−y² − (dxz + dyz)/2 − dz² is +0.01, with z along the axis of Vzz; Au2's d orbitals hold 9.70 electrons, and dxy + dx²−y² − (dxz + dyz)/2 − dz² is +0.01, with z along the axis of Vzz; Au3's d orbitals hold 9.71 electrons, and dxy + dx²−y² − (dxz + dyz)/2 − dz² is 0.00, with z along the axis of Vzz. These counts move charge from anions to cations, so they compare only between sites with like neighbours, and to about 0.03 electron. A positive imbalance makes Vzz more positive, but uneven p orbitals, which aren't counted, often outweigh it.", "The isomer shift is against a source in Pt, from the density at the nucleus by a straight line that is fitted to the measured shifts of 12 sites. It misses those by nearly a fifth of their range, so the shift isn't given as a value."]}, "run_times": {"this_property": ["r²SCAN single point with electric field gradients (20 atoms, 224 k-points): 2.8 min on 16 vCPUs (Intel Xeon).", "r²SCAN single point with electric field gradients on a coarser k-mesh as a check (20 atoms, 100 k-points): 3.1 min on 4 vCPUs (Intel Xeon).", "r²SCAN single point (20 atoms, 100 k-points): 70 s on 16 vCPUs (Intel Xeon).", "Together these used 76 vCPU-minutes."]}}